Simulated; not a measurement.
{"formula": "RbKTe", "space_group": "F-43m", "property": "refractive index and optical absorption", "method": {"name": "r²SCAN+rVV10 by independent particles, moved to HSE06's gap, without excitons, local fields, phonons or spin–orbit coupling", "program": "dft", "known_error": "In our tests on 54 crystals with direct gaps over 1.2 eV, it missed the refractive index measured below the gap by 3% on average, while Abbe numbers were about a quarter too high, and absorption near the edge was often only half the measured."}, "notes": ["The onsets share the error of HSE06's gap. In our tests on 150 semiconductors to which it gave 1 to 4 eV, HSE06 missed the measured gap by 0.3 eV on average, and was up to about 1 eV too narrow in ionic ones.", "The remaining notes are on the crystal's structure and ground state.", "The gap in r²SCAN+rVV10 is typically 20 to 30% too narrow, by our tests.", "With spin–orbit coupling a gap in r²SCAN+rVV10 is usually too narrow, so it needn't be nearer the real one than the gap without."], "caution": "Some of these results are doubtful; see the notes after them.", "structure": {"cell": {"a": 8.311}, "sites": [["Rb", "4a", 0, 0, 0], ["K", "4b", 0.5, 0.5, 0.5], ["Te", "4c", 0.25, 0.25, 0.25]], "relaxed_in": "r²SCAN+rVV10", "starting_structure": "a calculated one from the Open Quantum Materials Database"}, "values": {"refractive_index_at_long_wavelengths": 1.87, "electronic_permittivity": 3.5, "refractive_index_at_589_nm": 1.99, "abbe_number": 8.7, "onset_of_direct_absorption_at_1_per_μm_eV": 2.98, "onset_above_band_gap_eV": 0.14, "onset_of_direct_absorption_at_10_per_μm_eV": 3.61, "direct_absorption_at_589_nm_per_μm": 0, "efficiency_of_an_ideal_solar_cell_0.5_μm_thick_by_direct_absorption_percent": 4.5}, "ground_state": {"method": "r²SCAN+rVV10", "program": "dft", "energy_above_hull_meV_per_atom": 36, "magnetic_order": "none"}, "notes_on_the_results": {"notes": ["Every transition is moved up by 0.47 eV, which makes the least direct gap 2.98 eV, as in HSE06. The band gap in HSE06 is 2.84 eV, and without phonons nothing is absorbed between the two.", "The transition across r²SCAN+rVV10's least direct gap, at Γ, is allowed: its Kane energy 2|p|²/m is 5.11 eV, as a mean over polarisations. That is summed over the 3 transitions within about 0.03 eV of the lowest.", "Up to 10 eV, the mean ε₂, smoothed by 0.1 eV, has 5 peaks, of which the lowest in energy and the most prominent are 5.3 at 4.4 eV, 7.6 at 5.4 eV, 2.6 at 7.6 eV and 3.3 at 8.0 eV.", "Sunlight (AM1.5G) offers 2.8 mA/cm² above the band gap of 2.84 eV, of which a film 500 nm thick on a mirror, with no reflection at its front, absorbs 1.9 by direct transitions. With only the radiative loss of a perfect absorber with that gap, a film's efficiency would be 4.5%.", "Spin–orbit coupling, which is left out, narrows the least direct gap by 0.22 eV, and may move the onsets by as much.", "The remaining notes are on the crystal's structure and ground state.", "The crystal lies 36 meV per atom above another structure of this formula, one built by analogy in space group Pnma."]}, "run_times": {"this_property": ["HSE06 single point (3 atoms, 4×4×4 k-mesh): 8 s on 16 vCPUs (Intel Xeon).", "r²SCAN+rVV10 single point with independent-particle optics (3 atoms, 5×5×5 k-mesh, 42 bands, k·p interpolation between the k-points): 19 s on 4 vCPUs (Intel Xeon).", "r²SCAN+rVV10 single point with independent-particle optics (3 atoms, 5×5×5 k-mesh, 1 k-point for the optics, 10 empty bands): 11 s on 4 vCPUs (Intel Xeon).", "Together these used 4.1 vCPU-minutes."]}}